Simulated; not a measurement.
{"material": "amorphous TiO₂", "defect": "Lu in place of Ti", "method": "These results are calculated by density functional theory, in the hybrid HSE06 unless a key names another functional. The film is modelled by 6 periodic cells, with no surface, which were chosen from 8 for a low energy and a wide gap. First the learned potential PET-MAD-S 1.6 quenched them from the melt at about 50 K/ps, with springs to keep hot anions from pairing. r²SCAN then aged each by keeping whichever of over 100 local disturbances lowered it, and r²SCAN+rVV10 relaxed it to zero stress. Plain r²SCAN then relaxed its atoms once more. Each site is a random Ti atom of a cell. The film only relaxes about the defect, and isn't melted or annealed with it, so an impurity that was there during growth may be bonded otherwise. Our plane-wave PAW DFT code relaxed each charge at fixed volume and spin, first in r²SCAN (500 eV) from distorted starts and from the neighbouring charges' structures, and then in HSE06 (450 eV) from the best of those, at Γ. Spin–orbit coupling and zero-point motion are left out. Charged cells have Kumagai and Oba's correction, and vertical levels that of Gake et al., both in our own code, with the film's dielectric constants from perturbation theory in r²SCAN, at Γ in one to three of its cells.", "known_error": "In our tests, mostly on vacancies, H and main-group guests in oxides and nitrides, a site's thermodynamic level in HSE06 moved by 0.05 eV in VASP at the same structures (root mean square), by 0.2 in a cell four times as large, and by 0.2 with 60% more starts, which moved a mean of six sites by 0.1. Most hardly moved, and a few by 1 eV or more. Those starts moved HSE06's vertical levels by 0.4 eV, and formation energies in both HSE06 and r²SCAN by 0.2, apart from two sites in Si₃N₄. Where we compared them, HSE06's gaps of such cells lay from about 1.5 eV under measured ones (SiO₂ and AlN) to about 1 over (Nb₂O₅), so whether a level near an edge is in a real film's gap isn't settled.", "check_against_measurements": "In HSE06, eleven vertical levels in amorphous oxides were 0.9 eV from measured absorption, photoemission and detrapping energies (root mean square), which misses our bar of 0.6, though an absorption also has the attraction that these leave out. The error in a change was 1.2 eV, against 2.1 for predicting none. HSE06's thermodynamic levels in two silicate glasses failed against redox potentials in melts: under 80% of pairs were in order, and changes were worse than predicting none. A melt compensates each charge and these cells don't, and the errors follow the defect's charge, by about 1 eV for each unit.", "definitions": "A level is the Fermi level at which two relaxed charges are equal in energy, whatever barrier lies between them. A vertical level keeps the atoms of its first charge, and has no attraction between electron and hole. Each method's edges are its own highest filled and lowest empty levels of the same cell with nothing added. They can be tail states, and they and the film's own traps can lie on the miscoordinated atoms that a fast quench leaves. U is the level at which a charge gains an electron less that at which it loses one. It is given only at sites where every carrier is on or beside the defect, and the spin on the Lu changes in both steps with no bond between anions made or broken, so its mean needn't be the difference of the mean levels. A carrier counts as spread if under about half of it lies in a sphere of 15 atoms' volume. So small a cell can't hold a shallow, hydrogen-like state. A state with no unpaired electron is spin-restricted. Each method has its own state of each charge, which is the lowest that it found, except that one with a spread carrier has to be 0.7 eV lower to count, and one with a carrier trapped elsewhere 0.5 eV. Charges that weren't tried can be lower, as the film itself can trap further carriers. A bond is any contact within 0.45 Å of the covalent radii's sum that no third atom bridges at over 80°. Formation energies have the Fermi level at the method's own valence edge, and exchange atoms with hcp Lu and ω-Ti. They leave out what the glass itself gained, where undoing the defect shows a gain. If the Lu held all the change, its formal valence would be the charge plus 4. An atom's spin or share is that in its Voronoi cell.", "charges_tried": ["0", "−1"], "site": "6 of 6", "place_angstrom": [2.35, 6.23, 9.11], "bonds_of_the_Ti_that_was_there_in_r2scan": "O at 1.76, O at 1.87, O at 1.99, O at 1.99, O at 2.07, O at 2.21 Å", "the_host_cells_atoms_by_number_of_bonds_in_r2scan": {"O": {"2": 15, "3": 45, "4": 12}, "Ti": {"5": 8, "6": 23, "7": 5}}, "structure_before_relaxing_made_from_the_r2scan_host": {"lattice_angstrom": [[10.582, -0.169, -0.152], [-0.168, 10.951, 0.12], [-0.153, 0.122, 10.548]], "positions_angstrom": {"O1": [-0.01, 3.15, 8.22], "O2": [9.37, 5.27, 8.88], "O3": [4.66, -0.02, 1.69], "O4": [3.52, 3.83, 6.7], "O5": [1.16, 2.45, 2.52], "O6": [7.96, 3.39, 7.78], "O7": [9.93, 7.89, 6.51], "O8": [0.43, 7.26, 8.75], "O9": [1.83, 9.92, 9.15], "O10": [1.32, 9.81, 6.56], "O11": [4.61, 10.17, 10.16], "O12": [5.74, 5.97, 4.16], "O13": [5.62, 3.78, 8.56], "O14": [8.03, 3.57, 0.27], "O15": [0.67, 0.61, 4.63], "O16": [9.16, 1.46, 3.09], "O17": [7.42, 1.65, 5.21], "O18": [1.47, 5.74, 0.22], "O19": [4.72, 2.76, 0.78], "O20": [10.18, -0.33, 0.87], "O21": [1.76, 2.77, 5.14], "O22": [5.36, 8.09, 8.54], "O23": [0.26, 4.29, 3.61], "O24": [9.64, 9.71, 8.53], "O25": [5.68, 10.99, 4.35], "O26": [4.63, 3.5, 3.89], "O27": [6.1, 4.71, 1.46], "O28": [6.47, 1.17, 0.17], "O29": [2.71, 4.11, 1.88], "O30": [10.23, 8.82, 3.35], "O31": [8.55, 1.42, 9.38], "O32": [7.33, 10.29, 2.22], "O33": [3.77, 10.02, 7.43], "O34": [6.11, 7.77, 0.71], "O35": [7.59, 6.44, 2.45], "O36": [2.42, 8.8, 2.45], "O37": [0.41, 1.0, 9.59], "O38": [1.6, 11.02, 2.26], "O39": [7.51, 7.66, 5.13], "O40": [1.88, 4.78, 8.23], "O41": [8.64, 7.13, 0.03], "O42": [3.81, 5.35, 9.89], "O43": [2.73, 7.62, 7.74], "O44": [9.64, 6.5, 4.27], "O45": [8.19, 5.31, 6.35], "O46": [0.36, 5.3, 6.32], "O47": [4.0, 1.53, 8.75], "O48": [7.36, 9.68, 10.12], "O49": [9.75, 5.23, 1.09], "O50": [1.84, 1.57, 7.21], "O51": [6.51, 9.68, 6.74], "O52": [2.88, 5.04, 4.55], "O53": [3.11, 10.13, 4.9], "O54": [6.7, 5.86, 9.69], "O55": [5.56, 5.92, 6.8], "O56": [6.58, 1.99, 2.82], "O57": [8.51, 10.13, 4.84], "O58": [3.34, 1.38, 3.77], "O59": [4.65, 8.32, 5.73], "O60": [1.79, 7.45, 5.09], "O61": [7.66, 7.31, 7.89], "O62": [5.93, 3.48, 5.94], "O63": [0.57, 8.12, 0.8], "O64": [5.29, 8.68, 2.81], "O65": [2.96, 7.82, 10.3], "O66": [0.15, 3.09, 0.41], "O67": [2.66, 1.29, 0.13], "O68": [7.97, 4.11, 4.16], "O69": [9.87, 2.75, 5.64], "O70": [4.68, 1.25, 6.09], "O71": [1.31, 6.26, 2.64], "O72": [4.0, 6.35, 1.9], "Ti73": [6.78, 5.05, 8.0], "Ti74": [7.83, 5.43, 0.76], "Ti75": [2.17, 0.76, 5.47], "Ti76": [6.95, 7.91, 9.56], "Ti77": [10.16, 6.58, 10.28], "Ti78": [2.37, 7.3, 1.41], "Ti79": [5.65, 1.98, 4.56], "Ti80": [6.58, 2.72, 1.18], "Ti81": [0.74, 4.36, 1.75], "Ti82": [4.63, 4.91, 5.28], "Ti83": [11.09, 9.3, 1.92], "Ti84": [7.84, 5.87, 4.22], "Ti85": [0.95, 1.36, 0.87], "Ti86": [4.27, 4.63, 0.94], "Ti87": [-0.04, 2.32, 4.13], "Ti88": [3.79, 9.01, 8.99], "Ti89": [0.86, 6.01, 4.39], "Ti90": [5.02, 10.27, 5.98], "Ti91": [7.78, 0.33, 3.63], "Ti92": [4.69, 2.73, 7.41], "Ti93": [8.13, 3.26, 5.85], "Ti94": [9.2, 3.14, 9.23], "Ti95": [3.24, 10.59, 3.04], "Ti96": [9.7, 6.07, 7.18], "Ti97": [6.29, 7.83, 6.63], "Ti98": [2.78, 3.29, 3.62], "Ti99": [9.21, 8.47, 4.88], "Ti100": [4.68, 1.02, -0.04], "Ti101": [1.21, 3.59, 6.98], "Ti102": [0.48, 9.05, 8.02], "Ti103": [9.09, -0.21, 9.76], "Ti104": [2.06, 0.79, 8.9], "Ti105": [2.75, 8.54, 6.1], "Ti106": [5.65, 6.99, 2.47], "Ti107": [5.99, 9.63, 1.24], "Lu108": [2.35, 6.23, 9.11]}}, "gap_in_hse06_ev": 4.19, "gap_in_r2scan_ev": 2.93, "levels": [{"charges": "0/−1", "above_valence_edge_in_hse06_ev": 1.46, "below_conduction_edge_in_hse06_ev": 2.72, "above_valence_edge_in_r2scan_ev": 0.76, "notes_on_hse06": ["Here the spin changes on the atoms beside the Lu, and hardly on the Lu itself."]}], "vertical_levels": [{"from_charge": "0", "to_charge": "−1", "above_valence_edge_in_hse06_ev": 3.16, "below_conduction_edge_in_hse06_ev": 1.02}], "states_in_hse06": [{"charge": "0", "unpaired_electrons": 1, "carriers": "on or beside the defect", "lowest_of_the_charges_tried_at_fermi_levels": "below 1.46 eV", "formation_energy_in_r2scan_ev": -0.01, "bonds_of_the_added_Lu": "O at 2.16, O at 2.21, O at 2.34, O at 2.39, O at 2.42, O at 2.45, O at 2.46, O at 2.51 Å", "atoms_with_most_spin": [{"atom": "O4", "spin": 0.79, "from_the_added_atom_angstrom": 2.4, "bonds": "Ti at 1.88, Lu at 2.39 Å"}, {"atom": "O55", "spin": 0.18, "from_the_added_atom_angstrom": 3.9, "bonds": "Ti at 1.89, Ti at 2.01, Ti at 2.23 Å"}], "other_minima": [{"uncorrected_energy_over_this_in_hse06_ev": 0.54, "unpaired_electrons": 1}], "unpaired_electrons_tried_in_either_method": [1], "starts": {"HSE06": 3, "r²SCAN": 12}, "largest_force_ev_per_angstrom": 0.032, "relaxed_positions_of_atoms_that_moved_over_0.15_angstrom": {"O1": [0.05, 3.25, 8.42], "O2": [9.21, 5.28, 8.89], "O4": [3.66, 6.01, 6.55], "O12": [5.68, 6.2, 4.1], "O13": [5.52, 3.85, 8.37], "O16": [9.07, 1.55, 3.24], "O17": [7.22, 1.86, 5.34], "O18": [1.32, 5.58, 0.15], "O20": [10.26, -0.47, 0.89], "O26": [4.56, 3.71, 3.56], "O27": [6.17, 4.57, 1.45], "O28": [6.45, 0.97, 0.29], "O32": [7.26, 10.33, 2.39], "O34": [6.13, 7.94, 0.78], "O36": [2.45, 8.55, 2.26], "O38": [1.73, 10.8, 2.3], "O40": [2.72, 3.77, 7.64], "O42": [3.7, 5.07, 10.01], "O43": [2.42, 7.94, 7.69], "O46": [0.62, 5.31, 6.82], "O50": [1.65, 1.38, 7.19], "O52": [2.71, 4.99, 4.54], "O55": [5.84, 5.99, 6.75], "O58": [3.49, 1.56, 3.96], "O59": [4.75, 8.45, 5.76], "O62": [5.18, 3.59, 5.85], "O64": [5.02, 8.8, 2.78], "O65": [2.97, 7.65, 10.1], "O66": [0.03, 2.94, 0.52], "O68": [7.8, 4.2, 4.29], "O70": [4.63, 1.32, 6.24], "Ti73": [6.91, 5.12, 8.04], "Ti78": [2.34, 7.07, 1.08], "Ti79": [5.3, 2.11, 4.51], "Ti82": [4.55, 5.17, 5.12], "Ti83": [11.16, 9.15, 1.9], "Ti85": [1.0, 1.2, 0.98], "Ti89": [0.98, 6.0, 4.25], "Ti90": [5.08, 10.41, 6.11], "Ti91": [7.67, 0.42, 3.8], "Ti92": [4.37, 2.86, 7.52], "Ti94": [9.07, 3.03, 9.32], "Ti95": [3.4, 10.04, 2.91], "Ti101": [1.01, 3.31, 6.97], "Ti102": [0.63, 8.99, 7.92], "Ti103": [9.22, -0.29, 9.72], "Ti106": [5.57, 7.13, 2.43], "Ti107": [6.07, 9.84, 1.2], "Lu108": [2.35, 5.9, 8.55]}}, {"charge": "−1", "unpaired_electrons": 0, "lowest_of_the_charges_tried_at_fermi_levels": "above 1.46 eV", "formation_energy_in_r2scan_ev": 0.75, "correction_included_in_hse06_ev": -0.14, "bonds_of_the_added_Lu": "O at 2.18, O at 2.20, O at 2.29, O at 2.31, O at 2.45, O at 2.50, O at 2.51, O at 2.52 Å", "unpaired_electrons_tried_in_either_method": [0], "starts": {"HSE06": 1, "r²SCAN": 7}, "largest_force_ev_per_angstrom": 0.046, "relaxed_positions_of_atoms_that_moved_over_0.15_angstrom": {"O1": [0.09, 3.27, 8.41], "O2": [9.19, 5.29, 8.88], "O4": [3.47, 6.39, 6.51], "O8": [0.26, 7.25, 8.73], "O12": [5.55, 6.22, 4.13], "O13": [5.57, 3.83, 8.26], "O14": [7.99, 3.46, 0.17], "O16": [9.1, 1.55, 3.24], "O17": [7.19, 1.92, 5.33], "O18": [1.3, 5.6, 0.12], "O19": [4.81, 2.69, 0.65], "O20": [10.26, -0.46, 0.89], "O26": [4.57, 3.5, 3.3], "O27": [6.18, 4.57, 1.44], "O28": [6.45, 0.94, 0.29], "O29": [2.58, 4.07, 1.78], "O32": [7.28, 10.31, 2.39], "O34": [6.12, 7.95, 0.78], "O36": [2.44, 8.55, 2.25], "O38": [1.73, 10.8, 2.3], "O40": [2.75, 3.84, 7.59], "O42": [3.7, 5.08, 9.99], "O43": [2.34, 8.02, 7.76], "O45": [8.34, 5.32, 6.41], "O46": [0.64, 5.33, 6.8], "O50": [1.68, 1.41, 7.18], "O51": [6.58, 9.79, 6.84], "O52": [2.73, 5.0, 4.45], "O55": [5.94, 5.98, 6.77], "O58": [3.47, 1.49, 4.04], "O59": [4.82, 8.44, 5.73], "O60": [1.79, 7.53, 4.9], "O61": [7.73, 7.41, 7.99], "O62": [4.88, 3.65, 5.74], "O64": [5.01, 8.81, 2.77], "O65": [2.98, 7.67, 10.1], "O66": [0.02, 2.95, 0.53], "O68": [7.78, 4.22, 4.29], "O70": [4.73, 1.31, 6.26], "Ti73": [6.98, 5.14, 8.03], "Ti78": [2.34, 7.06, 1.06], "Ti79": [5.29, 2.11, 4.45], "Ti82": [4.42, 5.43, 5.37], "Ti83": [11.16, 9.15, 1.88], "Ti85": [1.0, 1.21, 0.99], "Ti89": [1.0, 6.01, 4.23], "Ti90": [5.11, 10.4, 6.09], "Ti91": [7.68, 0.43, 3.77], "Ti92": [4.38, 2.86, 7.46], "Ti94": [9.11, 3.04, 9.3], "Ti95": [3.39, 10.01, 2.93], "Ti97": [6.4, 7.93, 6.71], "Ti101": [1.05, 3.33, 6.93], "Ti102": [0.64, 9.05, 7.88], "Ti103": [9.22, -0.27, 9.71], "Ti105": [2.91, 8.4, 6.02], "Ti106": [5.55, 7.11, 2.47], "Ti107": [6.05, 9.84, 1.21], "Lu108": [2.38, 5.94, 8.48]}}]}